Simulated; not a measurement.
{"material": "CoAl(110) on Co-ended CoSi(111) (FeSi structure)", "family": "metal films on silicides and a germanide", "design": {"metal": "CoAl(110)", "substrate": "CoSi(111):Co"}, "interface": "CoAl(110) on Co-ended CoSi(111) (FeSi structure)", "metal_structure": "caesium chloride", "model": "A clean film on a clean face, at 0 K. It is strained to a common cell with at least six of its atoms to a layer, and never to a smaller one or a multiple of that, even where the two lattices match, so it usually meets the face at many different sites. The work of adhesion is the work to part them, or twice the metal's surface energy if that is less. The contact angle follows from it by the Young–Dupré equation.", "method": "r²SCAN+rVV10 with PAW at 450 eV, in the DFT code. The learned potential PET-MAD searched for the face's reconstruction and the film's placing, and DFT relaxed the lowest that it found, with the ceramic's lower half held and the film's outer layers rigid. There is no dipole correction. Each material's crystal and surface energy, and an insulator's band edges, were calculated once beforehand, and aren't among this design's timed runs.", "check_against_measurements": {"summary": "No measurement of wetting was found for these crystals, so the values are unchecked. On insulating oxides and halides, the same method's changes were 0.73 J/m² off, against 0.84 for predicting none.", "properties": {}}, "warnings": ["This face's ending names its highest atoms, or an ionic crystal's highest cation, which needn't make up its whole outer plane.", "The film is perfectly ordered, and none of its elements is let gather at a face. Its contact angle is only formal."], "work_of_adhesion_J_per_m2": 3.37, "work_to_part_J_per_m2": 3.37, "work_to_part_before_sides_relax_J_per_m2": 4.21, "work_to_part_by_PET_MAD_J_per_m2": 2.8, "contact_angle_degrees": 75, "metal_surface_energy_J_per_m2": 2.67, "ceramic_surface_energy_mean_of_both_faces_J_per_m2": 2.83, "first_layer_above_highest_ceramic_atom_angstrom": 1.65, "first_layer_to_nearest_ceramic_atom": {"Al–Co": {"least_angstrom": 2.22, "mean_angstrom": 2.63}, "Al–Si": {"least_angstrom": 2.42, "mean_angstrom": 2.56}, "Co–Co": {"least_angstrom": 2.16, "mean_angstrom": 2.7}, "Co–Si": {"least_angstrom": 2.21, "mean_angstrom": 2.38}}, "in_the_top_angstrom_of_a_cell_of_the_bare_face": "1 Co and 3 Si", "area_angstrom2": 132.7, "film_principal_strains": [0.0353, -0.0491], "angle_as_laid_between_film_shortest_in_plane_bond_and_face_shortest_repeat_degrees": 27.0, "k_mesh": [3, 2, 1], "crystals": ["CoSi is indexed in P213, with a = 4.376 Å, as DFT relaxed it. It started from the Crystallography Open Database's entry 1010036, which PET-MAD relaxed first.", "CoAl is indexed in Pm-3m, with a = 2.818 Å, as DFT relaxed it. It started from the Materials Project's entry mp-284, which PET-MAD relaxed first."], "structure_relaxed_by_PET_MAD": {"cell_angstrom": [[-0.0, 10.718, 0.0], [-12.376, 0.0, 0.0], [0.0, 0.0, 28.316]], "elements": ["Co", "Co", "Co", "Co", "Si", "Si", "Si", "Si", "Si", "Si", "Si", "Si", "Si", "Si", "Si", "Si", "Co", "Co", "Co", "Co", "Co", "Co", "Co", "Co", "Co", "Co", "Co", "Co", "Si", "Si", "Si", "Si", "Co", "Co", "Co", "Co", "Si", "Si", "Si", "Si", "Si", "Si", "Si", "Si", "Si", "Si", "Si", "Si", "Co", "Co", "Co", "Co", "Co", "Co", "Co", "Co", "Co", "Co", "Co", "Co", "Si", "Si", "Si", "Si", "Co", "Co", "Co", "Co", "Si", "Si", "Si", "Si", "Si", "Si", "Si", "Si", "Si", "Si", "Si", "Si", "Co", "Co", "Co", "Co", "Co", "Co", "Co", "Co", "Co", "Co", "Co", "Co", "Si", "Si", "Si", "Si", "Co", "Co", "Co", "Co", "Si", "Si", "Si", "Si", "Si", "Si", "Si", "Si", "Si", "Si", "Si", "Si", "Co", "Co", "Co", "Co", "Co", "Co", "Co", "Co", "Co", "Co", "Co", "Co", "Si", "Si", "Si", "Si", "Al", "Al", "Al", "Al", "Al", "Al", "Al", "Al", "Al", "Al", "Al", "Al", "Co", "Co", "Co", "Co", "Co", "Co", "Co", "Co", "Co", "Co", "Co", "Co", "Al", "Al", "Al", "Al", "Al", "Al", "Al", "Al", "Al", "Al", "Al", "Al", "Co", "Co", "Co", "Co", "Co", "Co", "Co", "Co", "Co", "Co", "Co", "Co", "Al", "Al", "Al", "Al", "Al", "Al", "Al", "Al", "Al", "Al", "Al", "Al", "Co", "Co", "Co", "Co", "Co", "Co", "Co", "Co", "Co", "Co", "Co", "Co", "Al", "Al", "Al", "Al", "Al", "Al", "Al", "Al", "Al", "Al", "Al", "Al", "Co", "Co", "Co", "Co", "Co", "Co", "Co", "Co", "Co", "Co", "Co", "Co"], "positions_angstrom": [[-0.224, 7.275, 15.061], [-2.876, 1.756, 15.061], [-6.158, 6.931, 15.066], [-9.321, 1.862, 15.071], [-2.626, 10.286, 14.618], [-5.361, 4.948, 14.586], [-8.607, 10.468, 14.77], [-11.873, 5.144, 14.788], [-2.278, 7.566, 14.508], [-4.995, 2.289, 14.711], [-8.296, 7.722, 14.812], [-11.454, 2.486, 14.747], [-4.675, 8.573, 14.744], [-7.712, 3.331, 14.656], [-11.019, 8.786, 14.598], [-1.442, 3.411, 14.661], [-0.74, 9.38, 13.856], [-3.628, 3.887, 13.759], [-6.845, 9.302, 13.98], [-9.977, 4.077, 13.913], [-10.185, 6.689, 13.993], [-0.781, 1.27, 13.849], [-4.034, 6.583, 13.715], [-6.976, 1.272, 14.019], [-1.551, 5.483, 13.763], [-4.681, 0.064, 13.963], [-7.788, 5.464, 13.97], [-10.855, 0.174, 13.937], [-0.008, 7.148, 12.943], [-3.044, 1.756, 12.936], [-6.224, 7.147, 12.951], [-9.297, 1.823, 12.963], [-3.143, 8.922, 12.759], [-6.168, 3.53, 12.841], [-9.294, 8.946, 12.873], [0.035, 3.6, 12.769], [-2.52, 6.81, 12.032], [-5.605, 1.412, 12.165], [-8.722, 6.807, 12.195], [-11.768, 1.472, 12.107], [-5.261, 9.488, 12.147], [-8.318, 4.144, 12.162], [-11.416, 9.527, 12.134], [-2.093, 4.112, 12.045], [-1.549, 10.501, 12.091], [-4.653, 5.099, 12.058], [-7.731, 10.498, 12.189], [-10.813, 5.168, 12.138], [-0.639, 5.736, 11.274], [-3.759, 0.363, 11.316], [-6.87, 5.72, 11.318], [-9.926, 0.373, 11.323], [-0.896, 8.436, 11.294], [-3.996, 3.043, 11.291], [-7.11, 8.429, 11.327], [-10.162, 3.076, 11.301], [-10.813, 7.302, 11.32], [-1.512, 1.922, 11.284], [-4.655, 7.282, 11.282], [-7.723, 1.909, 11.339], [-3.101, 8.938, 10.473], [-6.2, 3.563, 10.502], [-9.281, 8.936, 10.512], [0.019, 3.577, 10.478], [-6.188, 0.0, 10.261], [-9.282, 5.359, 10.261], [0.0, 0.0, 10.261], [-3.094, 5.359, 10.261], [-11.793, 8.613, 9.543], [-2.51, 3.254, 9.543], [-5.604, 8.613, 9.543], [-8.698, 3.254, 9.543], [-11.397, 5.906, 9.544], [-2.115, 0.547, 9.544], [-5.209, 5.906, 9.544], [-8.303, 0.547, 9.544], [-1.563, 6.917, 9.543], [-4.657, 1.558, 9.543], [-7.751, 6.917, 9.543], [-10.845, 1.558, 9.543], [-3.764, 7.546, 8.772], [-6.858, 2.187, 8.772], [-9.953, 7.546, 8.772], [-0.67, 2.187, 8.772], [-3.959, 10.205, 8.772], [-7.053, 4.846, 8.772], [-10.147, 10.205, 8.772], [-0.865, 4.846, 8.772], [-1.558, 9.044, 8.772], [-4.652, 3.684, 8.772], [-7.746, 9.044, 8.772], [-10.84, 3.684, 8.772], [-6.188, 10.718, 8.02], [-9.282, 5.359, 8.02], [-12.376, 10.718, 8.02], [-3.094, 5.359, 8.02], [-12.376, 7.145, 7.8], [-3.094, 1.786, 7.8], [-6.188, 7.145, 7.8], [-9.282, 1.786, 7.8], [-2.543, 10.386, 6.868], [-5.637, 5.026, 6.868], [-8.731, 10.386, 6.868], [-11.825, 5.026, 6.868], [-2.11, 7.728, 6.869], [-5.204, 2.369, 6.869], [-8.298, 7.728, 6.869], [-11.392, 2.369, 6.869], [-4.628, 8.682, 6.868], [-7.722, 3.323, 6.868], [-10.817, 8.682, 6.868], [-1.534, 3.323, 6.868], [-0.607, 9.322, 6.369], [-3.701, 3.963, 6.369], [-6.795, 9.322, 6.369], [-9.889, 3.963, 6.369], [-10.187, 6.583, 6.369], [-0.905, 1.224, 6.369], [-3.999, 6.583, 6.369], [-7.093, 1.224, 6.369], [-1.581, 5.532, 6.368], [-4.675, 0.172, 6.368], [-7.769, 5.532, 6.368], [-10.863, 0.172, 6.368], [-12.376, 7.145, 5.5], [-3.093, 1.786, 5.5], [-6.188, 7.145, 5.5], [-9.282, 1.786, 5.5], [-18.341, 18.768, 16.984], [-14.167, 18.716, 16.892], [-22.491, 18.588, 16.814], [-18.48, 16.019, 16.88], [-14.29, 16.061, 16.532], [-22.434, 15.969, 16.599], [-18.531, 13.294, 16.91], [-14.328, 13.328, 16.981], [-22.588, 13.339, 16.999], [-18.435, 10.653, 16.219], [-14.17, 10.716, 16.853], [-22.543, 10.636, 16.724], [-20.434, 17.332, 16.784], [-16.277, 17.476, 16.393], [-12.095, 17.173, 17.018], [-20.55, 14.563, 16.775], [-16.537, 14.582, 16.38], [-12.304, 14.622, 16.68], [-20.416, 11.88, 16.854], [-16.534, 11.966, 16.868], [-12.164, 11.971, 16.569], [-20.44, 19.984, 16.672], [-16.228, 20.159, 16.664], [-12.09, 19.937, 16.634], [-20.456, 18.66, 18.802], [-16.303, 18.676, 18.735], [-12.189, 18.671, 18.818], [-20.47, 15.977, 18.805], [-16.328, 16.0, 18.646], [-12.214, 15.922, 18.874], [-20.466, 13.284, 18.83], [-16.372, 13.325, 18.788], [-12.226, 13.278, 18.783], [-20.452, 10.596, 18.799], [-16.344, 10.632, 18.814], [-12.191, 10.621, 18.743], [-18.384, 17.326, 18.876], [-14.277, 17.298, 18.793], [-22.499, 17.291, 18.821], [-18.4, 14.672, 18.837], [-14.293, 14.678, 18.829], [-22.528, 14.656, 18.855], [-18.414, 11.93, 18.83], [-14.276, 11.964, 18.884], [-22.525, 11.929, 18.854], [-18.386, 20.038, 18.847], [-14.26, 20.031, 18.832], [-22.512, 20.006, 18.794], [-18.395, 18.662, 20.823], [-14.27, 18.662, 20.823], [-22.521, 18.662, 20.823], [-18.395, 15.982, 20.823], [-14.27, 15.982, 20.823], [-22.521, 15.982, 20.823], [-18.395, 13.302, 20.823], [-14.27, 13.302, 20.823], [-22.521, 13.302, 20.823], [-18.395, 10.623, 20.823], [-14.27, 10.623, 20.823], [-22.521, 10.623, 20.823], [-20.458, 17.322, 20.823], [-16.332, 17.322, 20.823], [-12.207, 17.322, 20.823], [-20.458, 14.642, 20.823], [-16.332, 14.642, 20.823], [-12.207, 14.642, 20.823], [-20.458, 11.963, 20.823], [-16.332, 11.963, 20.823], [-12.207, 11.963, 20.823], [-20.458, 20.001, 20.823], [-16.332, 20.001, 20.823], [-12.207, 20.001, 20.823], [-20.458, 18.662, 22.816], [-16.332, 18.662, 22.816], [-12.207, 18.662, 22.816], [-20.458, 15.982, 22.816], [-16.332, 15.982, 22.816], [-12.207, 15.982, 22.816], [-20.458, 13.302, 22.816], [-16.332, 13.302, 22.816], [-12.207, 13.302, 22.816], [-20.458, 10.623, 22.816], [-16.332, 10.623, 22.816], [-12.207, 10.623, 22.816], [-18.395, 17.322, 22.816], [-14.27, 17.322, 22.816], [-22.521, 17.322, 22.816], [-18.395, 14.642, 22.816], [-14.27, 14.642, 22.816], [-22.521, 14.642, 22.816], [-18.395, 11.963, 22.816], [-14.27, 11.963, 22.816], [-22.521, 11.963, 22.816], [-18.395, 20.001, 22.816], [-14.27, 20.001, 22.816], [-22.521, 20.001, 22.816]]}, "structure_relaxed_by_DFT": {"cell_angstrom": [[-0.0, 10.718, 0.0], [-12.376, 0.0, 0.0], [0.0, 0.0, 28.316]], "elements": ["Co", "Co", "Co", "Co", "Si", "Si", "Si", "Si", "Si", "Si", "Si", "Si", "Si", "Si", "Si", "Si", "Co", "Co", "Co", "Co", "Co", "Co", "Co", "Co", "Co", "Co", "Co", "Co", "Si", "Si", "Si", "Si", "Co", "Co", "Co", "Co", "Si", "Si", "Si", "Si", "Si", "Si", "Si", "Si", "Si", "Si", "Si", "Si", "Co", "Co", "Co", "Co", "Co", "Co", "Co", "Co", "Co", "Co", "Co", "Co", "Si", "Si", "Si", "Si", "Co", "Co", "Co", "Co", "Si", "Si", "Si", "Si", "Si", "Si", "Si", "Si", "Si", "Si", "Si", "Si", "Co", "Co", "Co", "Co", "Co", "Co", "Co", "Co", "Co", "Co", "Co", "Co", "Si", "Si", "Si", "Si", "Co", "Co", "Co", "Co", "Si", "Si", "Si", "Si", "Si", "Si", "Si", "Si", "Si", "Si", "Si", "Si", "Co", "Co", "Co", "Co", "Co", "Co", "Co", "Co", "Co", "Co", "Co", "Co", "Si", "Si", "Si", "Si", "Al", "Al", "Al", "Al", "Al", "Al", "Al", "Al", "Al", "Al", "Al", "Al", "Co", "Co", "Co", "Co", "Co", "Co", "Co", "Co", "Co", "Co", "Co", "Co", "Al", "Al", "Al", "Al", "Al", "Al", "Al", "Al", "Al", "Al", "Al", "Al", "Co", "Co", "Co", "Co", "Co", "Co", "Co", "Co", "Co", "Co", "Co", "Co", "Al", "Al", "Al", "Al", "Al", "Al", "Al", "Al", "Al", "Al", "Al", "Al", "Co", "Co", "Co", "Co", "Co", "Co", "Co", "Co", "Co", "Co", "Co", "Co", "Al", "Al", "Al", "Al", "Al", "Al", "Al", "Al", "Al", "Al", "Al", "Al", "Co", "Co", "Co", "Co", "Co", "Co", "Co", "Co", "Co", "Co", "Co", "Co"], "positions_angstrom": [[-0.26, 7.273, 15.036], [-2.876, 1.762, 15.026], [-6.168, 6.91, 15.034], [-9.311, 1.87, 15.043], [-2.642, 10.294, 14.585], [-5.367, 4.942, 14.563], [-8.608, 10.464, 14.738], [-11.884, 5.138, 14.749], [-2.32, 7.578, 14.522], [-5.002, 2.292, 14.682], [-8.292, 7.728, 14.782], [-11.438, 2.471, 14.712], [-4.696, 8.571, 14.713], [-7.71, 3.338, 14.633], [-11.012, 8.771, 14.58], [-1.439, 3.399, 14.624], [-0.737, 9.386, 13.871], [-3.619, 3.882, 13.766], [-6.838, 9.307, 13.969], [-9.978, 4.094, 13.902], [-10.189, 6.675, 14.025], [-0.778, 1.244, 13.854], [-4.049, 6.575, 13.707], [-6.98, 1.275, 14.022], [-1.559, 5.493, 13.774], [-4.7, 0.081, 13.965], [-7.816, 5.471, 13.948], [-10.87, 0.174, 13.961], [-0.015, 7.15, 12.92], [-3.049, 1.749, 12.905], [-6.233, 7.144, 12.926], [-9.293, 1.821, 12.936], [-3.144, 8.923, 12.776], [-6.17, 3.542, 12.845], [-9.303, 8.946, 12.881], [0.041, 3.6, 12.791], [-2.524, 6.809, 12.023], [-5.608, 1.418, 12.145], [-8.73, 6.805, 12.181], [-11.779, 1.466, 12.09], [-5.261, 9.49, 12.133], [-8.322, 4.146, 12.13], [-11.422, 9.527, 12.119], [-2.095, 4.12, 12.04], [-1.547, 10.499, 12.073], [-4.648, 5.098, 12.042], [-7.734, 10.498, 12.169], [-10.818, 5.166, 12.111], [-0.638, 5.723, 11.27], [-3.754, 0.352, 11.303], [-6.865, 5.715, 11.302], [-9.925, 0.365, 11.317], [-0.909, 8.434, 11.286], [-4.006, 3.042, 11.29], [-7.122, 8.427, 11.321], [-10.182, 3.072, 11.29], [-10.814, 7.308, 11.318], [-1.508, 1.936, 11.27], [-4.653, 7.292, 11.278], [-7.722, 1.922, 11.328], [-3.102, 8.937, 10.481], [-6.202, 3.561, 10.506], [-9.285, 8.933, 10.521], [0.014, 3.575, 10.483], [-6.188, 0.0, 10.261], [-9.282, 5.359, 10.261], [0.0, 0.0, 10.261], [-3.094, 5.359, 10.261], [-11.793, 8.613, 9.543], [-2.51, 3.254, 9.543], [-5.604, 8.613, 9.543], [-8.698, 3.254, 9.543], [-11.397, 5.906, 9.544], [-2.115, 0.547, 9.544], [-5.209, 5.906, 9.544], [-8.303, 0.547, 9.544], [-1.563, 6.917, 9.543], [-4.657, 1.558, 9.543], [-7.751, 6.917, 9.543], [-10.845, 1.558, 9.543], [-3.764, 7.546, 8.772], [-6.858, 2.187, 8.772], [-9.953, 7.546, 8.772], [-0.67, 2.187, 8.772], [-3.959, 10.205, 8.772], [-7.053, 4.846, 8.772], [-10.147, 10.205, 8.772], [-0.865, 4.846, 8.772], [-1.558, 9.044, 8.772], [-4.652, 3.684, 8.772], [-7.746, 9.044, 8.772], [-10.84, 3.684, 8.772], [-6.188, 10.718, 8.02], [-9.282, 5.359, 8.02], [-12.376, 10.718, 8.02], [-3.094, 5.359, 8.02], [-12.376, 7.145, 7.8], [-3.094, 1.786, 7.8], [-6.188, 7.145, 7.8], [-9.282, 1.786, 7.8], [-2.543, 10.386, 6.868], [-5.637, 5.026, 6.868], [-8.731, 10.386, 6.868], [-11.825, 5.026, 6.868], [-2.11, 7.728, 6.869], [-5.204, 2.369, 6.869], [-8.298, 7.728, 6.869], [-11.392, 2.369, 6.869], [-4.628, 8.682, 6.868], [-7.722, 3.323, 6.868], [-10.817, 8.682, 6.868], [-1.534, 3.323, 6.868], [-0.607, 9.322, 6.369], [-3.701, 3.963, 6.369], [-6.795, 9.322, 6.369], [-9.889, 3.963, 6.369], [-10.187, 6.583, 6.369], [-0.905, 1.224, 6.369], [-3.999, 6.583, 6.369], [-7.093, 1.224, 6.369], [-1.581, 5.532, 6.368], [-4.675, 0.172, 6.368], [-7.769, 5.532, 6.368], [-10.863, 0.172, 6.368], [-12.376, 7.145, 5.5], [-3.093, 1.786, 5.5], [-6.188, 7.145, 5.5], [-9.282, 1.786, 5.5], [-18.344, 18.756, 16.941], [-14.148, 18.717, 16.862], [-22.47, 18.6, 16.792], [-18.482, 16.012, 16.843], [-14.281, 16.061, 16.46], [-22.398, 15.966, 16.539], [-18.523, 13.282, 16.876], [-14.304, 13.326, 16.932], [-22.586, 13.34, 16.96], [-18.43, 10.632, 16.212], [-14.154, 10.712, 16.805], [-22.538, 10.637, 16.699], [-20.428, 17.338, 16.744], [-16.275, 17.474, 16.363], [-12.058, 17.17, 16.942], [-20.532, 14.548, 16.743], [-16.545, 14.592, 16.35], [-12.277, 14.628, 16.64], [-20.419, 11.872, 16.797], [-16.512, 11.946, 16.812], [-12.153, 11.974, 16.519], [-20.437, 19.986, 16.633], [-16.215, 20.14, 16.627], [-12.083, 19.949, 16.58], [-20.444, 18.66, 18.76], [-16.301, 18.671, 18.697], [-12.178, 18.665, 18.772], [-20.461, 15.974, 18.76], [-16.332, 15.997, 18.599], [-12.215, 15.933, 18.819], [-20.465, 13.282, 18.79], [-16.368, 13.322, 18.742], [-12.224, 13.28, 18.742], [-20.449, 10.597, 18.759], [-16.334, 10.631, 18.773], [-12.188, 10.622, 18.703], [-18.374, 17.326, 18.818], [-14.279, 17.298, 18.726], [-22.488, 17.289, 18.764], [-18.395, 14.66, 18.782], [-14.293, 14.686, 18.762], [-22.527, 14.665, 18.789], [-18.41, 11.928, 18.774], [-14.279, 11.965, 18.817], [-22.521, 11.929, 18.791], [-18.378, 20.047, 18.775], [-14.252, 20.03, 18.772], [-22.507, 20.005, 18.738], [-18.395, 18.662, 20.775], [-14.269, 18.662, 20.775], [-22.52, 18.662, 20.775], [-18.395, 15.983, 20.775], [-14.269, 15.983, 20.775], [-22.52, 15.983, 20.775], [-18.395, 13.303, 20.775], [-14.269, 13.303, 20.775], [-22.52, 13.303, 20.775], [-18.395, 10.624, 20.775], [-14.269, 10.624, 20.775], [-22.52, 10.624, 20.775], [-20.458, 17.322, 20.775], [-16.332, 17.322, 20.775], [-12.207, 17.322, 20.775], [-20.458, 14.643, 20.775], [-16.332, 14.643, 20.775], [-12.207, 14.643, 20.775], [-20.458, 11.963, 20.775], [-16.332, 11.963, 20.775], [-12.207, 11.963, 20.775], [-20.458, 20.002, 20.775], [-16.332, 20.002, 20.775], [-12.207, 20.002, 20.775], [-20.458, 18.662, 22.768], [-16.332, 18.662, 22.768], [-12.207, 18.662, 22.768], [-20.458, 15.983, 22.768], [-16.332, 15.983, 22.768], [-12.207, 15.983, 22.768], [-20.458, 13.303, 22.768], [-16.332, 13.303, 22.768], [-12.207, 13.303, 22.768], [-20.458, 10.624, 22.768], [-16.332, 10.624, 22.768], [-12.207, 10.624, 22.768], [-18.395, 17.322, 22.768], [-14.269, 17.322, 22.768], [-22.52, 17.322, 22.768], [-18.395, 14.643, 22.768], [-14.269, 14.643, 22.768], [-22.52, 14.643, 22.768], [-18.395, 11.963, 22.768], [-14.269, 11.963, 22.768], [-22.52, 11.963, 22.768], [-18.395, 20.002, 22.768], [-14.269, 20.002, 22.768], [-22.52, 20.002, 22.768]]}, "run_times": ["search of a film's placings with PET-MAD (224 atoms): 226 s on 16 vCPUs (AMD EPYC).", "r²SCAN+rVV10 relaxation of a slab, 5 runs (96 to 224 atoms): 154 to 997 s each on 16 vCPUs (AMD EPYC, Intel Xeon)."]}